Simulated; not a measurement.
{"material": "amorphous Ge₀.₆Si₀.₄O₂ on GaN", "family": "amorphous insulators on GaN and silicon carbide", "design": {"channel": "GaN", "host": "Ge", "guest": "Si", "share": 0.4, "nitrogen": 0}, "what": "one periodic stack of amorphous Ge₀.₆Si₀.₄O₂ and GaN(0001), with two interfaces", "formula": "Ga120Ge24H18N120O89Si16", "method": "Quenched from the melt with the learned potential PET-MAD, and partly relaxed in r²SCAN with the channel's inner planes held. The barriers use this stack's line-up, HSE06 edges for the channel, and dielectric-dependent PBE0 edges for the vibrating glass. The channel is two mirrored halves, whose backs are capped with hydrogen and face each other across a gap.", "check_against_measurements": {"summary": "Barriers for holes were compared with 18 photoemission values from three groups, mostly of simple oxides on GaN. A change of insulator within one group's values was 0.63 eV off, against 1.03 eV for predicting no change, but among the metal oxides alone it was hardly better than predicting no change. Barriers for electrons failed the same check (1.6 eV off, no better than no change), and oxynitrides, the interface's own dipole and the other properties are unchecked.", "properties": {"barrier for holes": {"bar": "missed, with an error in a change of 0.63 eV, where 0.5 was allowed and predicting no change gives 1.03", "least_change_taken_as_resolved": "0.65 eV"}}, "failed": {"barrier for electrons": "an error in a change of 1.63 eV, against a bar of 0.50 and 1.60 for predicting no change"}}, "known_limit": "Against 12 measured cases on GaN and SiC, ten of this method's conduction edges were within about 0.8 eV, as often high as low. MgO's was about 3 eV too low, and that of an oxide of Al and Ti 1.5 eV too high. So a change in the barrier for electrons between insulators was no better than predicting none.", "caveats": ["By our own rule, a cell is partly crystallised if its cations' strongest Bragg peak is over half a perfect crystal's. Glassy ones have 0.15 to 0.4 of it, and some lie between.", "The hybrid's gaps of these glasses can miss those of real films by about 2 eV either way. Silica's is 9.9 eV against a measured 8.9 (Afanas'ev and Stesmans, 2000), and MgO's barriers on GaN are 2.3 eV for holes and 0.1 for electrons, against a measured 1.2 and 2.8 (Supardan and colleagues, 2019)."], "quench_ps": 13.8, "partly_crystallised": false, "strongest_bragg_peak_of_the_cations": 0.326, "barriers_ev": {"electrons": 2.053, "holes": 2.595}, "r2scan_gap_at_one_k_point_ev": 2.039, "largest_force_left_ev_angstrom": 0.104, "structure_from_learned_potential": {"lattice_angstrom": [[9.567, 5.524, 0.0], [-9.567, 5.524, 0.0], [0.0, 0.0, 47.956]], "sites_fractional": [["Ga", 0.0037, 0.5083, 0.5906], ["Ga", 0.1573, 0.8438, 0.5847], ["Ga", 0.0085, 0.9986, 0.5832], ["Ga", 0.1647, 0.3417, 0.5828], ["Ga", 0.3365, 0.6835, 0.5856], ["Ga", 0.3299, 0.1707, 0.5841], ["Ga", 0.4975, 0.5032, 0.5844], ["Ga", 0.6711, 0.8443, 0.5896], ["Ga", 0.5095, 0.0107, 0.5841], ["Ga", 0.6726, 0.3416, 0.5843], ["Ga", 0.8318, 0.672, 0.5849], ["Ga", 0.837, 0.1738, 0.5864], ["N", 0.1639, 0.6759, 0.5734], ["N", 0.3339, 0.0053, 0.573], ["N", 0.1667, 0.1727, 0.571], ["N", 0.3354, 0.5119, 0.572], ["N", 0.5079, 0.8425, 0.5715], ["N", 0.4989, 0.3359, 0.572], ["N", 0.6616, 0.6715, 0.5733], ["N", 0.8399, 0.0045, 0.5734], ["N", 0.6732, 0.1769, 0.571], ["N", 0.8407, 0.5089, 0.5724], ["N", 0.9925, 0.8302, 0.5678], ["N", 0.9996, 0.3435, 0.5724], ["Ga", 0.1649, 0.6668, 0.5322], ["Ga", 0.3334, 1.0, 0.5313], ["Ga", 0.1663, 0.1671, 0.5304], ["Ga", 0.3343, 0.5026, 0.5311], ["Ga", 0.5017, 0.8339, 0.5314], ["Ga", 0.5003, 0.3337, 0.5309], ["Ga", 0.6664, 0.6685, 0.5319], ["Ga", 0.8333, 0.9998, 0.532], ["Ga", 0.668, 0.1681, 0.5308], ["Ga", 0.8363, 0.5022, 0.5318], ["Ga", 0.9989, 0.8323, 0.529], ["Ga", 0.9987, 0.3353, 0.5316], ["N", 0.0, 0.5, 0.5176], ["N", 0.1667, 0.8333, 0.5176], ["N", 0.0, 0.0, 0.5176], ["N", 0.1667, 0.3333, 0.5176], ["N", 0.3333, 0.6667, 0.5176], ["N", 0.3333, 0.1667, 0.5176], ["N", 0.5, 0.5, 0.5176], ["N", 0.6667, 0.8333, 0.5176], ["N", 0.5, 0.0, 0.5176], ["N", 0.6667, 0.3333, 0.5176], ["N", 0.8333, 0.6667, 0.5176], ["N", 0.8333, 0.1667, 0.5176], ["Ga", 0.0, 0.5, 0.4768], ["Ga", 0.1667, 0.8333, 0.4768], ["Ga", 0.0, 0.0, 0.4768], ["Ga", 0.1667, 0.3333, 0.4768], ["Ga", 0.3333, 0.6667, 0.4768], ["Ga", 0.3333, 0.1667, 0.4768], ["Ga", 0.5, 0.5, 0.4768], ["Ga", 0.6667, 0.8333, 0.4768], ["Ga", 0.5, 0.0, 0.4768], ["Ga", 0.6667, 0.3333, 0.4768], ["Ga", 0.8333, 0.6667, 0.4768], ["Ga", 0.8333, 0.1667, 0.4768], ["N", 0.1667, 0.6667, 0.4634], ["N", 0.3333, 1.0, 0.4634], ["N", 0.1667, 0.1667, 0.4634], ["N", 0.3333, 0.5, 0.4634], ["N", 0.5, 0.8333, 0.4634], ["N", 0.5, 0.3333, 0.4634], ["N", 0.6667, 0.6667, 0.4634], ["N", 0.8333, 1.0, 0.4634], ["N", 0.6667, 0.1667, 0.4634], ["N", 0.8333, 0.5, 0.4634], ["N", 0.0, 0.8333, 0.4634], ["N", 1.0, 0.3333, 0.4634], ["Ga", 0.1667, 0.6667, 0.4226], ["Ga", 0.3333, 1.0, 0.4226], ["Ga", 0.1667, 0.1667, 0.4226], ["Ga", 0.3333, 0.5, 0.4226], ["Ga", 0.5, 0.8333, 0.4226], ["Ga", 0.5, 0.3333, 0.4226], ["Ga", 0.6667, 0.6667, 0.4226], ["Ga", 0.8333, 1.0, 0.4226], ["Ga", 0.6667, 0.1667, 0.4226], ["Ga", 0.8333, 0.5, 0.4226], ["Ga", 0.0, 0.8333, 0.4226], ["Ga", 1.0, 0.3333, 0.4226], ["N", 0.0, 0.5, 0.4093], ["N", 0.1667, 0.8333, 0.4093], ["N", 0.0, 0.0, 0.4093], ["N", 0.1667, 0.3333, 0.4093], ["N", 0.3333, 0.6667, 0.4093], ["N", 0.3333, 0.1667, 0.4093], ["N", 0.5, 0.5, 0.4093], ["N", 0.6667, 0.8333, 0.4093], ["N", 0.5, 0.0, 0.4093], ["N", 0.6667, 0.3333, 0.4093], ["N", 0.8333, 0.6667, 0.4093], ["N", 0.8333, 0.1667, 0.4093], ["Ga", 0.0, 0.5, 0.3684], ["Ga", 0.1667, 0.8333, 0.3684], ["Ga", 0.0, 0.0, 0.3684], ["Ga", 0.1667, 0.3333, 0.3684], ["Ga", 0.3333, 0.6667, 0.3684], ["Ga", 0.3333, 0.1667, 0.3684], ["Ga", 0.5, 0.5, 0.3684], ["Ga", 0.6667, 0.8333, 0.3684], ["Ga", 0.5, 0.0, 0.3684], ["Ga", 0.6667, 0.3333, 0.3684], ["Ga", 0.8333, 0.6667, 0.3684], ["Ga", 0.8333, 0.1667, 0.3684], ["N", 0.1667, 0.6667, 0.3551], ["N", 0.3333, 1.0, 0.3551], ["N", 0.1667, 0.1667, 0.3551], ["N", 0.3333, 0.5, 0.3551], ["N", 0.5, 0.8333, 0.3551], ["N", 0.5, 0.3333, 0.3551], ["N", 0.6667, 0.6667, 0.3551], ["N", 0.8333, 1.0, 0.3551], ["N", 0.6667, 0.1667, 0.3551], ["N", 0.8333, 0.5, 0.3551], ["N", 0.0, 0.8333, 0.3551], ["N", 1.0, 0.3333, 0.3551], ["H", 0.3333, 1.0, 0.3338], ["H", 0.1667, 0.1667, 0.3338], ["H", 0.3333, 0.5, 0.3338], ["H", 0.5, 0.8333, 0.3338], ["H", 0.6667, 0.6667, 0.3338], ["H", 0.6667, 0.1667, 0.3338], ["H", 0.8333, 0.5, 0.3338], ["H", 0.0, 0.8333, 0.3338], ["H", 1.0, 0.3333, 0.3338], ["Ga", 0.9993, 0.4965, 0.0058], ["Ga", 0.1641, 0.8272, 0.9993], ["Ga", 0.998, 0.9976, 0.9988], ["Ga", 0.169, 0.3305, 0.9992], ["Ga", 0.3377, 0.662, 0.9998], ["Ga", 0.3249, 0.1557, 0.0009], ["Ga", 0.5026, 0.4954, 0.0009], ["Ga", 0.6678, 0.8447, 0.0025], ["Ga", 0.4978, 0.0012, 0.9986], ["Ga", 0.6662, 0.3309, 0.0001], ["Ga", 0.8366, 0.6695, 0.9985], ["Ga", 0.8195, 0.1441, 0.0018], ["N", 0.1696, 0.6601, 0.0137], ["N", 0.3289, 0.9906, 0.0141], ["N", 0.1621, 0.1638, 0.0133], ["N", 0.3356, 0.4951, 0.0141], ["N", 0.4963, 0.8342, 0.0135], ["N", 0.4968, 0.3262, 0.0133], ["N", 0.6672, 0.6694, 0.0114], ["N", 0.8401, 0.9959, 0.0173], ["N", 0.6661, 0.166, 0.0137], ["N", 0.8343, 0.5014, 0.0136], ["N", 0.0014, 0.8335, 0.0129], ["N", 0.9932, 0.323, 0.0109], ["Ga", 0.1689, 0.6679, 0.0546], ["Ga", 0.333, 0.9984, 0.0541], ["Ga", 0.1655, 0.1657, 0.0538], ["Ga", 0.3337, 0.4994, 0.0542], ["Ga", 0.4991, 0.834, 0.0541], ["Ga", 0.4989, 0.3318, 0.0541], ["Ga", 0.6672, 0.6674, 0.0535], ["Ga", 0.8351, 0.9995, 0.0561], ["Ga", 0.6659, 0.1663, 0.0541], ["Ga", 0.8324, 0.5006, 0.0546], ["Ga", 0.0006, 0.8343, 0.0535], ["Ga", 0.9995, 0.3304, 0.0541], ["N", 0.0, 0.5, 0.0675], ["N", 0.1667, 0.8333, 0.0675], ["N", 0.0, 0.0, 0.0675], ["N", 0.1667, 0.3333, 0.0675], ["N", 0.3333, 0.6667, 0.0675], ["N", 0.3333, 0.1667, 0.0675], ["N", 0.5, 0.5, 0.0675], ["N", 0.6667, 0.8333, 0.0675], ["N", 0.5, 0.0, 0.0675], ["N", 0.6667, 0.3333, 0.0675], ["N", 0.8333, 0.6667, 0.0675], ["N", 0.8333, 0.1667, 0.0675], ["Ga", 0.0, 0.5, 0.1083], ["Ga", 0.1667, 0.8333, 0.1083], ["Ga", 0.0, 0.0, 0.1083], ["Ga", 0.1667, 0.3333, 0.1083], ["Ga", 0.3333, 0.6667, 0.1083], ["Ga", 0.3333, 0.1667, 0.1083], ["Ga", 0.5, 0.5, 0.1083], ["Ga", 0.6667, 0.8333, 0.1083], ["Ga", 0.5, 0.0, 0.1083], ["Ga", 0.6667, 0.3333, 0.1083], ["Ga", 0.8333, 0.6667, 0.1083], ["Ga", 0.8333, 0.1667, 0.1083], ["N", 0.1667, 0.6667, 0.1217], ["N", 0.3333, 1.0, 0.1217], ["N", 0.1667, 0.1667, 0.1217], ["N", 0.3333, 0.5, 0.1217], ["N", 0.5, 0.8333, 0.1217], ["N", 0.5, 0.3333, 0.1217], ["N", 0.6667, 0.6667, 0.1217], ["N", 0.8333, 1.0, 0.1217], ["N", 0.6667, 0.1667, 0.1217], ["N", 0.8333, 0.5, 0.1217], ["N", 0.0, 0.8333, 0.1217], ["N", 1.0, 0.3333, 0.1217], ["Ga", 0.1667, 0.6667, 0.1625], ["Ga", 0.3333, 1.0, 0.1625], ["Ga", 0.1667, 0.1667, 0.1625], ["Ga", 0.3333, 0.5, 0.1625], ["Ga", 0.5, 0.8333, 0.1625], ["Ga", 0.5, 0.3333, 0.1625], ["Ga", 0.6667, 0.6667, 0.1625], ["Ga", 0.8333, 1.0, 0.1625], ["Ga", 0.6667, 0.1667, 0.1625], ["Ga", 0.8333, 0.5, 0.1625], ["Ga", 0.0, 0.8333, 0.1625], ["Ga", 1.0, 0.3333, 0.1625], ["N", 0.0, 0.5, 0.1758], ["N", 0.1667, 0.8333, 0.1758], ["N", 0.0, 0.0, 0.1758], ["N", 0.1667, 0.3333, 0.1758], ["N", 0.3333, 0.6667, 0.1758], ["N", 0.3333, 0.1667, 0.1758], ["N", 0.5, 0.5, 0.1758], ["N", 0.6667, 0.8333, 0.1758], ["N", 0.5, 0.0, 0.1758], ["N", 0.6667, 0.3333, 0.1758], ["N", 0.8333, 0.6667, 0.1758], ["N", 0.8333, 0.1667, 0.1758], ["Ga", 0.0, 0.5, 0.2166], ["Ga", 0.1667, 0.8333, 0.2166], ["Ga", 0.0, 0.0, 0.2166], ["Ga", 0.1667, 0.3333, 0.2166], ["Ga", 0.3333, 0.6667, 0.2166], ["Ga", 0.3333, 0.1667, 0.2166], ["Ga", 0.5, 0.5, 0.2166], ["Ga", 0.6667, 0.8333, 0.2166], ["Ga", 0.5, 0.0, 0.2166], ["Ga", 0.6667, 0.3333, 0.2166], ["Ga", 0.8333, 0.6667, 0.2166], ["Ga", 0.8333, 0.1667, 0.2166], ["N", 0.1667, 0.6667, 0.23], ["N", 0.3333, 1.0, 0.23], ["N", 0.1667, 0.1667, 0.23], ["N", 0.3333, 0.5, 0.23], ["N", 0.5, 0.8333, 0.23], ["N", 0.5, 0.3333, 0.23], ["N", 0.6667, 0.6667, 0.23], ["N", 0.8333, 1.0, 0.23], ["N", 0.6667, 0.1667, 0.23], ["N", 0.8333, 0.5, 0.23], ["N", 0.0, 0.8333, 0.23], ["N", 1.0, 0.3333, 0.23], ["H", 0.3333, 1.0, 0.2512], ["H", 0.1667, 0.1667, 0.2512], ["H", 0.3333, 0.5, 0.2512], ["H", 0.5, 0.8333, 0.2512], ["H", 0.6667, 0.6667, 0.2512], ["H", 0.6667, 0.1667, 0.2512], ["H", 0.8333, 0.5, 0.2512], ["H", 0.0, 0.8333, 0.2512], ["H", 1.0, 0.3333, 0.2512], ["O", 0.2359, 0.5926, 0.6737], ["O", 0.9866, 0.3335, 0.7868], ["O", 0.4415, 0.0409, 0.711], ["O", 0.6636, 0.7823, 0.9351], ["Ge", 0.7978, 0.9554, 0.946], ["O", 0.0265, 0.5334, 0.6289], ["O", 0.5017, 0.0494, 0.9623], ["O", 0.2916, 0.0204, 0.8268], ["O", 0.848, 0.1865, 0.624], ["O", 0.2709, 0.0977, 0.9651], ["O", 0.6452, 0.7966, 0.8724], ["Si", 0.0334, 0.7504, 0.6954], ["Ge", 0.1326, 0.1159, 0.7511], ["O", 0.4433, 0.8101, 0.9043], ["Ge", 0.6449, 0.6375, 0.6911], ["O", 0.2339, 0.0892, 0.6769], ["Ge", 0.8313, 0.4872, 0.8978], ["Si", 0.3674, 0.7463, 0.7514], ["O", 0.4767, 0.546, 0.7509], ["Ge", 0.3896, 0.0837, 0.9433], ["O", 0.1963, 0.8352, 0.7035], ["Ge", 0.7992, 0.0394, 0.6444], ["O", 0.7004, 0.2847, 0.694], ["O", 0.4692, 0.2424, 0.9245], ["Ge", 0.3484, 0.4958, 0.9489], ["O", 0.3005, 0.8492, 0.7524], ["O", 0.3065, 0.268, 0.8392], ["O", 0.3092, 0.9538, 0.6446], ["O", 0.3789, 0.5072, 0.8587], ["O", 0.0847, 0.0093, 0.7835], ["O", 0.9898, 0.5928, 0.6867], ["O", 0.1647, 0.235, 0.721], ["O", 0.9476, 0.0152, 0.6428], ["O", 0.1639, 0.2918, 0.8848], ["O", 0.6899, 0.3749, 0.9634], ["O", 0.2233, 0.5757, 0.8853], ["O", 0.7531, 0.0853, 0.7759], ["Ge", 0.5909, 0.4016, 0.9391], ["Si", 0.3078, 0.4125, 0.8309], ["O", 0.8719, 0.2883, 0.8372], ["O", 0.0327, 0.8267, 0.9131], ["Si", 0.612, 0.9591, 0.789], ["O", 0.9588, 0.0016, 0.7375], ["O", 0.2706, 0.5916, 0.7661], ["Ge", 0.6226, 0.8525, 0.9052], ["O", 0.0579, 0.5537, 0.8258], ["O", 0.7662, 0.3296, 0.7823], ["O", 0.5462, 0.0344, 0.6213], ["Si", 0.2787, 0.4612, 0.8857], ["Si", 0.0112, 0.387, 0.8191], ["O", 0.6636, 0.5494, 0.7197], ["O", 0.194, 0.3578, 0.9615], ["O", 0.4952, 0.4706, 0.9604], ["O", 0.3889, 0.7203, 0.7194], ["O", 0.1324, 0.7604, 0.9635], ["Si", 0.1824, 0.9116, 0.8977], ["Ge", 0.121, 0.9793, 0.8162], ["Ge", 0.2766, 0.2409, 0.6962], ["Ge", 0.0373, 0.6729, 0.8456], ["Ge", 0.3229, 0.4635, 0.7702], ["Si", 0.3353, 0.1057, 0.6512], ["O", 0.0325, 0.7972, 0.8254], ["O", 0.2438, 0.052, 0.7388], ["O", 0.578, 0.2475, 0.7469], ["Ge", 0.9611, 0.8649, 0.6383], ["O", 0.6725, 0.8809, 0.6278], ["O", 0.2994, 0.1894, 0.6251], ["O", 0.6714, 0.5009, 0.7733], ["Ge", 0.4272, 0.8871, 0.6396], ["O", 0.0459, 0.0453, 0.8409], ["O", 0.3939, 0.4963, 0.8043], ["O", 0.101, 0.9389, 0.6134], ["O", 0.6541, 0.8846, 0.8141], ["Ge", 0.5423, 0.2233, 0.7116], ["Ge", 0.5969, 0.4085, 0.6443], ["Ge", 0.4671, 0.1301, 0.8188], ["O", 0.4926, 0.2364, 0.6582], ["O", 0.1965, 0.7908, 0.8757], ["Si", 0.8427, 0.2509, 0.7677], ["O", 0.4867, 0.6229, 0.6821], ["Si", 0.3258, 0.7435, 0.8796], ["O", 0.7513, 0.7555, 0.7545], ["O", 0.9576, 0.5525, 0.9244], ["O", 0.7735, 0.076, 0.6796], ["O", 0.8286, 0.7231, 0.6211], ["Si", 0.2923, 0.9456, 0.7271], ["O", 0.3803, 0.6528, 0.9632], ["O", 0.7127, 0.9927, 0.9738], ["O", 0.2051, 0.0541, 0.8843], ["O", 0.9826, 0.3483, 0.6783], ["O", 0.1447, 0.3761, 0.8299], ["O", 0.845, 0.6815, 0.9606], ["O", 0.7657, 0.8129, 0.7003], ["O", 0.3729, 0.4936, 0.9134], ["Si", 0.8621, 0.8403, 0.7289], ["O", 0.5731, 0.2174, 0.848], ["Si", 0.6397, 0.5898, 0.7508], ["O", 0.4476, 0.3102, 0.7082], ["Ge", 0.594, 0.8789, 0.8473], ["O", 0.8665, 0.2574, 0.7341], ["O", 0.6902, 0.5033, 0.9109], ["Ge", 0.8317, 0.2388, 0.6969], ["O", 0.3391, 0.7298, 0.622], ["O", 0.1894, 0.3596, 0.6204], ["O", 0.953, 0.7632, 0.7227], ["O", 0.5025, 0.2677, 0.7969], ["O", 0.8963, 0.5939, 0.8679], ["Ge", 0.1743, 0.1653, 0.8634], ["Ge", 0.9902, 0.709, 0.9415], ["O", 0.5251, 0.0208, 0.8053], ["Si", 0.3891, 0.6941, 0.6864], ["O", 0.4703, 0.4507, 0.6254], ["Ge", 0.059, 0.5169, 0.6639], ["O", 0.5173, 0.8373, 0.7673], ["O", 0.0017, 0.8226, 0.6696], ["O", 0.2157, 0.2804, 0.7724], ["O", 0.3108, 0.9516, 0.9183], ["O", 0.6665, 0.0416, 0.8647], ["O", 0.4649, 0.8486, 0.6722], ["O", 0.9551, 0.9935, 0.961], ["O", 0.7033, 0.3953, 0.6208], ["O", 0.2939, 0.3523, 0.6685], ["Ge", 0.7245, 0.2179, 0.8587], ["O", 0.7795, 0.3139, 0.8899], ["Si", 0.6291, 0.3389, 0.7744], ["Si", 0.3039, 0.341, 0.6357], ["O", 0.6858, 0.5498, 0.6657], ["O", 0.4079, 0.7932, 0.8501], ["O", 0.7663, 0.0228, 0.915]]}, "structure_after_r2scan": {"lattice_angstrom": [[9.567, 5.524, 0.0], [-9.567, 5.524, 0.0], [0.0, 0.0, 47.956]], "sites_fractional": [["Ga", 0.0036, 0.5034, 0.5893], ["Ga", 0.1622, 0.8347, 0.585], ["Ga", 0.996, 0.0016, 0.5852], ["Ga", 0.1643, 0.3371, 0.5836], ["Ga", 0.3359, 0.6771, 0.5851], ["Ga", 0.3289, 0.1638, 0.5835], ["Ga", 0.4967, 0.4977, 0.5845], ["Ga", 0.6682, 0.8381, 0.5874], ["Ga", 0.5096, 0.0047, 0.5838], ["Ga", 0.6718, 0.3388, 0.5834], ["Ga", 0.8343, 0.6679, 0.5841], ["Ga", 0.835, 0.1704, 0.5851], ["N", 0.1645, 0.6691, 0.5724], ["N", 0.3359, 0.0008, 0.5725], ["N", 0.1639, 0.1666, 0.5717], ["N", 0.335, 0.5062, 0.5722], ["N", 0.5057, 0.8364, 0.5707], ["N", 0.4975, 0.3318, 0.5716], ["N", 0.6628, 0.6662, 0.5732], ["N", 0.8324, 0.0013, 0.5715], ["N", 0.6718, 0.1737, 0.5708], ["N", 0.8406, 0.505, 0.5716], ["N", 0.9978, 0.8382, 0.5705], ["N", 0.0005, 0.3393, 0.572], ["Ga", 0.1653, 0.6661, 0.5317], ["Ga", 0.3336, 0.9994, 0.5312], ["Ga", 0.1653, 0.1659, 0.5308], ["Ga", 0.334, 0.5017, 0.5312], ["Ga", 0.5013, 0.8333, 0.5309], ["Ga", 0.5, 0.3332, 0.5307], ["Ga", 0.6662, 0.6675, 0.5317], ["Ga", 0.8328, 0.9997, 0.5312], ["Ga", 0.6678, 0.1676, 0.5307], ["Ga", 0.8361, 0.5013, 0.5313], ["Ga", 0.9997, 0.8342, 0.5307], ["Ga", 0.9994, 0.3349, 0.5314], ["N", 0.0, 0.5, 0.5176], ["N", 0.1667, 0.8333, 0.5176], ["N", 0.0, 0.0, 0.5176], ["N", 0.1667, 0.3333, 0.5176], ["N", 0.3333, 0.6667, 0.5176], ["N", 0.3333, 0.1667, 0.5176], ["N", 0.5, 0.5, 0.5176], ["N", 0.6667, 0.8333, 0.5176], ["N", 0.5, 0.0, 0.5176], ["N", 0.6667, 0.3333, 0.5176], ["N", 0.8333, 0.6667, 0.5176], ["N", 0.8333, 0.1667, 0.5176], ["Ga", 0.0, 0.5, 0.4768], ["Ga", 0.1667, 0.8333, 0.4768], ["Ga", 0.0, 0.0, 0.4768], ["Ga", 0.1667, 0.3333, 0.4768], ["Ga", 0.3333, 0.6667, 0.4768], ["Ga", 0.3333, 0.1667, 0.4768], ["Ga", 0.5, 0.5, 0.4768], ["Ga", 0.6667, 0.8333, 0.4768], ["Ga", 0.5, 0.0, 0.4768], ["Ga", 0.6667, 0.3333, 0.4768], ["Ga", 0.8333, 0.6667, 0.4768], ["Ga", 0.8333, 0.1667, 0.4768], ["N", 0.1667, 0.6667, 0.4634], ["N", 0.3333, 1.0, 0.4634], ["N", 0.1667, 0.1667, 0.4634], ["N", 0.3333, 0.5, 0.4634], ["N", 0.5, 0.8333, 0.4634], ["N", 0.5, 0.3333, 0.4634], ["N", 0.6667, 0.6667, 0.4634], ["N", 0.8333, 1.0, 0.4634], ["N", 0.6667, 0.1667, 0.4634], ["N", 0.8333, 0.5, 0.4634], ["N", 0.0, 0.8333, 0.4634], ["N", 1.0, 0.3333, 0.4634], ["Ga", 0.1667, 0.6667, 0.4226], ["Ga", 0.3333, 1.0, 0.4226], ["Ga", 0.1667, 0.1667, 0.4226], ["Ga", 0.3333, 0.5, 0.4226], ["Ga", 0.5, 0.8333, 0.4226], ["Ga", 0.5, 0.3333, 0.4226], ["Ga", 0.6667, 0.6667, 0.4226], ["Ga", 0.8333, 1.0, 0.4226], ["Ga", 0.6667, 0.1667, 0.4226], ["Ga", 0.8333, 0.5, 0.4226], ["Ga", 0.0, 0.8333, 0.4226], ["Ga", 1.0, 0.3333, 0.4226], ["N", 0.0, 0.5, 0.4093], ["N", 0.1667, 0.8333, 0.4093], ["N", 0.0, 0.0, 0.4093], ["N", 0.1667, 0.3333, 0.4093], ["N", 0.3333, 0.6667, 0.4093], ["N", 0.3333, 0.1667, 0.4093], ["N", 0.5, 0.5, 0.4093], ["N", 0.6667, 0.8333, 0.4093], ["N", 0.5, 0.0, 0.4093], ["N", 0.6667, 0.3333, 0.4093], ["N", 0.8333, 0.6667, 0.4093], ["N", 0.8333, 0.1667, 0.4093], ["Ga", 0.0, 0.5, 0.3684], ["Ga", 0.1667, 0.8333, 0.3684], ["Ga", 0.0, 0.0, 0.3684], ["Ga", 0.1667, 0.3333, 0.3684], ["Ga", 0.3333, 0.6667, 0.3684], ["Ga", 0.3333, 0.1667, 0.3684], ["Ga", 0.5, 0.5, 0.3684], ["Ga", 0.6667, 0.8333, 0.3684], ["Ga", 0.5, 0.0, 0.3684], ["Ga", 0.6667, 0.3333, 0.3684], ["Ga", 0.8333, 0.6667, 0.3684], ["Ga", 0.8333, 0.1667, 0.3684], ["N", 0.1667, 0.6667, 0.3551], ["N", 0.3333, 1.0, 0.3551], ["N", 0.1667, 0.1667, 0.3551], ["N", 0.3333, 0.5, 0.3551], ["N", 0.5, 0.8333, 0.3551], ["N", 0.5, 0.3333, 0.3551], ["N", 0.6667, 0.6667, 0.3551], ["N", 0.8333, 1.0, 0.3551], ["N", 0.6667, 0.1667, 0.3551], ["N", 0.8333, 0.5, 0.3551], ["N", 0.0, 0.8333, 0.3551], ["N", 1.0, 0.3333, 0.3551], ["H", 0.3333, 1.0, 0.3338], ["H", 0.1667, 0.1667, 0.3338], ["H", 0.3333, 0.5, 0.3338], ["H", 0.5, 0.8333, 0.3338], ["H", 0.6667, 0.6667, 0.3338], ["H", 0.6667, 0.1667, 0.3338], ["H", 0.8333, 0.5, 0.3338], ["H", 0.0, 0.8333, 0.3338], ["H", 1.0, 0.3333, 0.3338], ["Ga", 0.0039, 0.5077, 0.0023], ["Ga", 0.1603, 0.8195, 0.9993], ["Ga", 0.9988, 0.999, 0.9983], ["Ga", 0.1676, 0.3315, 0.9992], ["Ga", 0.3395, 0.6625, 0.9997], ["Ga", 0.3236, 0.1561, 0.0012], ["Ga", 0.503, 0.4958, 0.0007], ["Ga", 0.6696, 0.8469, 0.002], ["Ga", 0.499, 0.0036, 0.9991], ["Ga", 0.667, 0.3314, 0.9993], ["Ga", 0.8349, 0.6687, 0.9974], ["Ga", 0.8214, 0.1477, 0.0013], ["N", 0.1749, 0.6621, 0.0147], ["N", 0.326, 0.9884, 0.0137], ["N", 0.1611, 0.1648, 0.0135], ["N", 0.3366, 0.4955, 0.0139], ["N", 0.498, 0.8355, 0.0131], ["N", 0.4976, 0.3266, 0.0131], ["N", 0.6674, 0.6707, 0.0112], ["N", 0.841, 0.9984, 0.0169], ["N", 0.6678, 0.1678, 0.0138], ["N", 0.8348, 0.5028, 0.013], ["N", 0.0006, 0.8331, 0.0122], ["N", 0.9939, 0.3293, 0.01], ["Ga", 0.1688, 0.6673, 0.0548], ["Ga", 0.3322, 0.9976, 0.0539], ["Ga", 0.165, 0.1658, 0.0539], ["Ga", 0.3338, 0.4995, 0.0542], ["Ga", 0.499, 0.834, 0.0539], ["Ga", 0.4994, 0.332, 0.0539], ["Ga", 0.6674, 0.6676, 0.0534], ["Ga", 0.8352, 0.9999, 0.0559], ["Ga", 0.6665, 0.167, 0.0542], ["Ga", 0.8331, 0.5007, 0.054], ["Ga", 0.0002, 0.8342, 0.0532], ["Ga", 0.9992, 0.3323, 0.0534], ["N", 0.0, 0.5, 0.0675], ["N", 0.1667, 0.8333, 0.0675], ["N", 0.0, 0.0, 0.0675], ["N", 0.1667, 0.3333, 0.0675], ["N", 0.3333, 0.6667, 0.0675], ["N", 0.3333, 0.1667, 0.0675], ["N", 0.5, 0.5, 0.0675], ["N", 0.6667, 0.8333, 0.0675], ["N", 0.5, 0.0, 0.0675], ["N", 0.6667, 0.3333, 0.0675], ["N", 0.8333, 0.6667, 0.0675], ["N", 0.8333, 0.1667, 0.0675], ["Ga", 0.0, 0.5, 0.1083], ["Ga", 0.1667, 0.8333, 0.1083], ["Ga", 0.0, 0.0, 0.1083], ["Ga", 0.1667, 0.3333, 0.1083], ["Ga", 0.3333, 0.6667, 0.1083], ["Ga", 0.3333, 0.1667, 0.1083], ["Ga", 0.5, 0.5, 0.1083], ["Ga", 0.6667, 0.8333, 0.1083], ["Ga", 0.5, 0.0, 0.1083], ["Ga", 0.6667, 0.3333, 0.1083], ["Ga", 0.8333, 0.6667, 0.1083], ["Ga", 0.8333, 0.1667, 0.1083], ["N", 0.1667, 0.6667, 0.1217], ["N", 0.3333, 1.0, 0.1217], ["N", 0.1667, 0.1667, 0.1217], ["N", 0.3333, 0.5, 0.1217], ["N", 0.5, 0.8333, 0.1217], ["N", 0.5, 0.3333, 0.1217], ["N", 0.6667, 0.6667, 0.1217], ["N", 0.8333, 1.0, 0.1217], ["N", 0.6667, 0.1667, 0.1217], ["N", 0.8333, 0.5, 0.1217], ["N", 0.0, 0.8333, 0.1217], ["N", 1.0, 0.3333, 0.1217], ["Ga", 0.1667, 0.6667, 0.1625], ["Ga", 0.3333, 1.0, 0.1625], ["Ga", 0.1667, 0.1667, 0.1625], ["Ga", 0.3333, 0.5, 0.1625], ["Ga", 0.5, 0.8333, 0.1625], ["Ga", 0.5, 0.3333, 0.1625], ["Ga", 0.6667, 0.6667, 0.1625], ["Ga", 0.8333, 1.0, 0.1625], ["Ga", 0.6667, 0.1667, 0.1625], ["Ga", 0.8333, 0.5, 0.1625], ["Ga", 0.0, 0.8333, 0.1625], ["Ga", 1.0, 0.3333, 0.1625], ["N", 0.0, 0.5, 0.1758], ["N", 0.1667, 0.8333, 0.1758], ["N", 0.0, 0.0, 0.1758], ["N", 0.1667, 0.3333, 0.1758], ["N", 0.3333, 0.6667, 0.1758], ["N", 0.3333, 0.1667, 0.1758], ["N", 0.5, 0.5, 0.1758], ["N", 0.6667, 0.8333, 0.1758], ["N", 0.5, 0.0, 0.1758], ["N", 0.6667, 0.3333, 0.1758], ["N", 0.8333, 0.6667, 0.1758], ["N", 0.8333, 0.1667, 0.1758], ["Ga", 0.0, 0.5, 0.2166], ["Ga", 0.1667, 0.8333, 0.2166], ["Ga", 0.0, 0.0, 0.2166], ["Ga", 0.1667, 0.3333, 0.2166], ["Ga", 0.3333, 0.6667, 0.2166], ["Ga", 0.3333, 0.1667, 0.2166], ["Ga", 0.5, 0.5, 0.2166], ["Ga", 0.6667, 0.8333, 0.2166], ["Ga", 0.5, 0.0, 0.2166], ["Ga", 0.6667, 0.3333, 0.2166], ["Ga", 0.8333, 0.6667, 0.2166], ["Ga", 0.8333, 0.1667, 0.2166], ["N", 0.1667, 0.6667, 0.23], ["N", 0.3333, 1.0, 0.23], ["N", 0.1667, 0.1667, 0.23], ["N", 0.3333, 0.5, 0.23], ["N", 0.5, 0.8333, 0.23], ["N", 0.5, 0.3333, 0.23], ["N", 0.6667, 0.6667, 0.23], ["N", 0.8333, 1.0, 0.23], ["N", 0.6667, 0.1667, 0.23], ["N", 0.8333, 0.5, 0.23], ["N", 0.0, 0.8333, 0.23], ["N", 1.0, 0.3333, 0.23], ["H", 0.3333, 1.0, 0.2512], ["H", 0.1667, 0.1667, 0.2512], ["H", 0.3333, 0.5, 0.2512], ["H", 0.5, 0.8333, 0.2512], ["H", 0.6667, 0.6667, 0.2512], ["H", 0.6667, 0.1667, 0.2512], ["H", 0.8333, 0.5, 0.2512], ["H", 0.0, 0.8333, 0.2512], ["H", 1.0, 0.3333, 0.2512], ["O", 0.2324, 0.5759, 0.6721], ["O", 0.9658, 0.2701, 0.7846], ["O", 0.4367, 0.0051, 0.7197], ["O", 0.6672, 0.7784, 0.9354], ["Ge", 0.798, 0.9543, 0.9454], ["O", 0.0288, 0.5105, 0.6272], ["O", 0.5126, 0.0723, 0.9642], ["O", 0.2804, 0.9949, 0.8234], ["O", 0.8679, 0.1718, 0.6221], ["O", 0.2686, 0.1014, 0.9656], ["O", 0.6478, 0.7884, 0.8723], ["Si", 0.0235, 0.7388, 0.6947], ["Ge", 0.1169, 0.0852, 0.7514], ["O", 0.4416, 0.7901, 0.905], ["Ge", 0.6343, 0.6112, 0.6928], ["O", 0.228, 0.0648, 0.6751], ["Ge", 0.808, 0.4688, 0.8941], ["Si", 0.3436, 0.7031, 0.7512], ["O", 0.468, 0.5104, 0.7516], ["Ge", 0.3921, 0.0916, 0.9446], ["O", 0.1863, 0.8197, 0.7033], ["Ge", 0.8225, 0.0197, 0.6399], ["O", 0.6716, 0.1919, 0.6875], ["O", 0.4658, 0.2441, 0.9242], ["Ge", 0.3428, 0.4915, 0.9485], ["O", 0.2689, 0.7982, 0.7534], ["O", 0.2831, 0.2371, 0.8378], ["O", 0.3517, 0.9545, 0.6517], ["O", 0.3628, 0.4777, 0.8584], ["O", 0.0574, 0.9903, 0.7853], ["O", 0.9852, 0.5896, 0.6815], ["O", 0.1517, 0.1967, 0.7201], ["O", 0.9672, 0.9851, 0.6267], ["O", 0.1538, 0.2677, 0.8846], ["O", 0.6898, 0.3794, 0.9625], ["O", 0.2144, 0.5542, 0.8862], ["O", 0.7246, 0.0322, 0.7717], ["Ge", 0.5874, 0.4045, 0.9387], ["Si", 0.2894, 0.3853, 0.8307], ["O", 0.8555, 0.2394, 0.8361], ["O", 0.0386, 0.8192, 0.9155], ["Si", 0.591, 0.9129, 0.7881], ["O", 0.9419, 0.9723, 0.7386], ["O", 0.2479, 0.545, 0.7641], ["Ge", 0.6214, 0.8416, 0.9052], ["O", 0.0003, 0.4963, 0.816], ["O", 0.7508, 0.2768, 0.7815], ["O", 0.5613, 0.0165, 0.6202], ["Si", 0.2667, 0.4383, 0.886], ["Si", 0.9844, 0.336, 0.8155], ["O", 0.6528, 0.5181, 0.7202], ["O", 0.19, 0.3531, 0.9614], ["O", 0.4932, 0.4722, 0.9601], ["O", 0.3732, 0.6912, 0.719], ["O", 0.0874, 0.696, 0.9674], ["Si", 0.1925, 0.8997, 0.9011], ["Ge", 0.1082, 0.9557, 0.816], ["Ge", 0.2715, 0.2103, 0.6963], ["Ge", 0.9708, 0.6124, 0.8335], ["Ge", 0.3127, 0.4294, 0.7701], ["Si", 0.3419, 0.0911, 0.6514], ["O", 0.0206, 0.7647, 0.8177], ["O", 0.2227, 0.0114, 0.7423], ["O", 0.6424, 0.274, 0.7376], ["Ge", 0.9798, 0.83, 0.6365], ["O", 0.6858, 0.8622, 0.6262], ["O", 0.2999, 0.1682, 0.6246], ["O", 0.6651, 0.4641, 0.774], ["Ge", 0.4462, 0.8738, 0.6404], ["O", 0.0387, 0.0016, 0.8451], ["O", 0.3807, 0.4659, 0.8043], ["O", 0.1377, 0.8716, 0.6211], ["O", 0.6411, 0.8527, 0.8145], ["Ge", 0.5391, 0.18, 0.7099], ["Ge", 0.5987, 0.3995, 0.644], ["Ge", 0.4524, 0.0959, 0.8123], ["O", 0.4916, 0.2321, 0.6589], ["O", 0.2142, 0.7903, 0.8813], ["Si", 0.8241, 0.1974, 0.7648], ["O", 0.472, 0.585, 0.6836], ["Si", 0.3183, 0.7241, 0.8813], ["O", 0.7413, 0.72, 0.7565], ["O", 0.937, 0.5351, 0.92], ["O", 0.822, 0.0518, 0.676], ["O", 0.8404, 0.6859, 0.6217], ["Si", 0.2748, 0.9099, 0.73], ["O", 0.3721, 0.6487, 0.9624], ["O", 0.714, 0.9948, 0.9729], ["O", 0.22, 0.0441, 0.8867], ["O", 0.9761, 0.3378, 0.6786], ["O", 0.1298, 0.3591, 0.8281], ["O", 0.832, 0.6744, 0.9591], ["O", 0.7452, 0.7849, 0.7033], ["O", 0.3648, 0.474, 0.9134], ["Si", 0.8472, 0.8104, 0.7306], ["O", 0.5708, 0.2095, 0.8378], ["Si", 0.6312, 0.5546, 0.7519], ["O", 0.4347, 0.2595, 0.7106], ["Ge", 0.5773, 0.8528, 0.8473], ["O", 0.8593, 0.2116, 0.7316], ["O", 0.6768, 0.497, 0.9085], ["Ge", 0.8322, 0.199, 0.6943], ["O", 0.3461, 0.7218, 0.6216], ["O", 0.1905, 0.341, 0.6209], ["O", 0.9399, 0.7365, 0.7228], ["O", 0.4781, 0.2015, 0.7836], ["O", 0.8712, 0.5719, 0.8629], ["Ge", 0.1699, 0.138, 0.8651], ["Ge", 0.9717, 0.6843, 0.9405], ["O", 0.5045, 0.9756, 0.8042], ["Si", 0.3843, 0.6675, 0.6862], ["O", 0.4681, 0.435, 0.6253], ["Ge", 0.0558, 0.5028, 0.6625], ["O", 0.4907, 0.7859, 0.7681], ["O", 0.9808, 0.8219, 0.6722], ["O", 0.208, 0.2488, 0.7716], ["O", 0.3121, 0.9433, 0.9242], ["O", 0.6281, 0.0164, 0.8634], ["O", 0.4797, 0.8204, 0.672], ["O", 0.9559, 0.9941, 0.9605], ["O", 0.6978, 0.3745, 0.6205], ["O", 0.2916, 0.326, 0.6691], ["Ge", 0.702, 0.1916, 0.8546], ["O", 0.7524, 0.2969, 0.8848], ["Si", 0.63, 0.3047, 0.7694], ["Si", 0.3038, 0.3209, 0.6363], ["O", 0.685, 0.5372, 0.6662], ["O", 0.3937, 0.7567, 0.8507], ["O", 0.7638, 0.0151, 0.9138]]}, "definitions": "The barrier for holes is the channel's valence edge less the insulator's, and that for electrons is the insulator's conduction edge less the channel's. By our own rule, the glass's valence edge passes over one filled level for every 20 anions, which in oxides usually puts it 0.2 to 0.7 eV under the highest, and with nitrogen can put it further. Its conduction edge passes over up to as many empty levels that are spread over fewer than ten atoms.", "run_times": ["r²SCAN and HSE06 on the channel's crystal (4 atoms): 11 s on 16 vCPUs (Intel Xeon).", "melt, quench and vibrations of the glass with PET-MAD, 6 runs (114 atoms): 2,387 to 2,602 s each on 4 vCPUs (AMD EPYC).", "r²SCAN relaxation of the glass in the DFT code, 6 runs (114 atoms): 89 to 183 s each on 16 vCPUs (AMD EPYC).", "levels of the glass in the DFT code, once with HSE06 and twice with dielectric-dependent PBE0, 6 runs (114 atoms): 333 to 648 s each on 16 vCPUs (AMD EPYC, Intel Xeon).", "melt and quench of the insulator on the channel with PET-MAD, 10 runs (297 atoms): 989 to 3,298 s each on 16 vCPUs (AMD EPYC, Intel Xeon).", "r²SCAN relaxation of the stack in the DFT code, 10 runs (387 atoms): 531 to 1,775 s each on 16 vCPUs (AMD EPYC, Intel Xeon)."]}